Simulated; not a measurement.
{"material": "amorphous Ta₁O₁.₅₂N₀.₆₅ on 4H-SiC", "family": "amorphous insulators on GaN and silicon carbide", "design": {"channel": "4H-SiC", "host": "Ta", "guest": null, "share": 0.3, "nitrogen": 0.3}, "what": "one periodic stack of amorphous Ta₁O₁.₅₂N₀.₆₅ and 4H-SiC(0001), with two interfaces", "formula": "Ta30C120H24N22O54Si120", "method": "Quenched from the melt with the learned potential PET-MAD, and partly relaxed in r²SCAN with the channel's inner planes held. The barriers use this stack's line-up, HSE06 edges for the channel, and dielectric-dependent PBE0 edges for the vibrating glass. The channel is two mirrored halves, whose backs are capped with hydrogen and face each other across a gap.", "check_against_measurements": {"summary": "Barriers for holes were compared with 18 photoemission values from three groups, mostly of simple oxides on GaN. A change of insulator within one group's values was 0.63 eV off, against 1.03 eV for predicting no change, but among the metal oxides alone it was hardly better than predicting no change. Barriers for electrons failed the same check (1.6 eV off, no better than no change), and oxynitrides, the interface's own dipole and the other properties are unchecked.", "properties": {"barrier for holes": {"bar": "missed, with an error in a change of 0.63 eV, where 0.5 was allowed and predicting no change gives 1.03", "least_change_taken_as_resolved": "0.65 eV"}}, "failed": {"barrier for electrons": "an error in a change of 1.63 eV, against a bar of 0.50 and 1.60 for predicting no change"}}, "known_limit": "Against 12 measured cases on GaN and SiC, ten of this method's conduction edges were within about 0.8 eV, as often high as low. MgO's was about 3 eV too low, and that of an oxide of Al and Ti 1.5 eV too high. So a change in the barrier for electrons between insulators was no better than predicting none.", "caveats": ["By our own rule, a cell is partly crystallised if its cations' strongest Bragg peak is over half a perfect crystal's. Glassy ones have 0.15 to 0.4 of it, and some lie between.", "The hybrid's gaps of these glasses can miss those of real films by about 2 eV either way. Silica's is 9.9 eV against a measured 8.9 (Afanas'ev and Stesmans, 2000), and MgO's barriers on GaN are 2.3 eV for holes and 0.1 for electrons, against a measured 1.2 and 2.8 (Supardan and colleagues, 2019)."], "quench_ps": 13.8, "partly_crystallised": false, "strongest_bragg_peak_of_the_cations": 0.419, "barriers_ev": {"electrons": 0.038, "holes": 0.64}, "r2scan_gap_at_one_k_point_ev": 1.432, "largest_force_left_ev_angstrom": 0.055, "structure_from_learned_potential": {"lattice_angstrom": [[9.228, 5.328, 0.0], [-9.228, 5.328, 0.0], [0.0, 0.0, 45.555]], "sites_fractional": [["Si", 0.002, 0.501, 0.6016], ["Si", 0.1661, 0.8319, 0.6009], ["Si", 0.9998, 0.0009, 0.6021], ["Si", 0.1698, 0.3339, 0.6006], ["Si", 0.3365, 0.6703, 0.6012], ["Si", 0.3334, 0.1708, 0.6016], ["Si", 0.5008, 0.5027, 0.601], ["Si", 0.6673, 0.8352, 0.6003], ["Si", 0.4992, 0.002, 0.6012], ["Si", 0.6669, 0.3353, 0.6021], ["Si", 0.8312, 0.6653, 0.6008], ["Si", 0.8346, 0.1658, 0.6015], ["C", 0.1677, 0.6663, 0.5876], ["C", 0.3318, 0.0023, 0.588], ["C", 0.1674, 0.1672, 0.5874], ["C", 0.3349, 0.5022, 0.5877], ["C", 0.5012, 0.8367, 0.5871], ["C", 0.5007, 0.336, 0.5877], ["C", 0.6662, 0.6673, 0.5873], ["C", 0.8334, 0.0002, 0.5873], ["C", 0.6679, 0.1686, 0.5884], ["C", 0.8347, 0.4998, 0.588], ["C", 0.9992, 0.8324, 0.5885], ["C", 0.002, 0.3342, 0.5883], ["Si", 0.1667, 0.6664, 0.5462], ["Si", 0.3329, 0.0006, 0.5463], ["Si", 0.1668, 0.1666, 0.5462], ["Si", 0.3337, 0.5004, 0.5461], ["Si", 0.5002, 0.8342, 0.546], ["Si", 0.5, 0.3338, 0.5463], ["Si", 0.6664, 0.6665, 0.5459], ["Si", 0.8332, 0.0001, 0.5462], ["Si", 0.6669, 0.1669, 0.5466], ["Si", 0.8335, 0.4997, 0.5464], ["Si", 0.9998, 0.8332, 0.5466], ["Si", 0.0003, 0.3335, 0.5464], ["C", 0.1667, 0.5, 0.5326], ["C", 0.3333, 0.8333, 0.5326], ["C", 0.1667, 1.0, 0.5326], ["C", 0.3333, 0.3333, 0.5326], ["C", 0.5, 0.6667, 0.5326], ["C", 0.5, 0.1667, 0.5326], ["C", 0.6667, 0.5, 0.5326], ["C", 0.8333, 0.8333, 0.5326], ["C", 0.6667, 1.0, 0.5326], ["C", 0.8333, 0.3333, 0.5326], ["C", 0.0, 0.6667, 0.5326], ["C", 0.0, 0.1667, 0.5326], ["Si", 0.1667, 0.5, 0.491], ["Si", 0.3333, 0.8333, 0.491], ["Si", 0.1667, 1.0, 0.491], ["Si", 0.3333, 0.3333, 0.491], ["Si", 0.5, 0.6667, 0.491], ["Si", 0.5, 0.1667, 0.491], ["Si", 0.6667, 0.5, 0.491], ["Si", 0.8333, 0.8333, 0.491], ["Si", 0.6667, 1.0, 0.491], ["Si", 0.8333, 0.3333, 0.491], ["Si", 0.0, 0.6667, 0.491], ["Si", 0.0, 0.1667, 0.491], ["C", 0.1667, 0.6667, 0.4772], ["C", 0.3333, 0.0, 0.4772], ["C", 0.1667, 0.1667, 0.4772], ["C", 0.3333, 0.5, 0.4772], ["C", 0.5, 0.8333, 0.4772], ["C", 0.5, 0.3333, 0.4772], ["C", 0.6667, 0.6667, 0.4772], ["C", 0.8333, 0.0, 0.4772], ["C", 0.6667, 0.1667, 0.4772], ["C", 0.8333, 0.5, 0.4772], ["C", 0.0, 0.8333, 0.4772], ["C", 0.0, 0.3333, 0.4772], ["Si", 0.1667, 0.6667, 0.4357], ["Si", 0.3333, 0.0, 0.4357], ["Si", 0.1667, 0.1667, 0.4357], ["Si", 0.3333, 0.5, 0.4357], ["Si", 0.5, 0.8333, 0.4357], ["Si", 0.5, 0.3333, 0.4357], ["Si", 0.6667, 0.6667, 0.4357], ["Si", 0.8333, 0.0, 0.4357], ["Si", 0.6667, 0.1667, 0.4357], ["Si", 0.8333, 0.5, 0.4357], ["Si", 0.0, 0.8333, 0.4357], ["Si", 0.0, 0.3333, 0.4357], ["C", 1.0, 0.5, 0.4221], ["C", 0.1667, 0.8333, 0.4221], ["C", 0.0, 0.0, 0.4221], ["C", 0.1667, 0.3333, 0.4221], ["C", 0.3333, 0.6667, 0.4221], ["C", 0.3333, 0.1667, 0.4221], ["C", 0.5, 0.5, 0.4221], ["C", 0.6667, 0.8333, 0.4221], ["C", 0.5, 1.0, 0.4221], ["C", 0.6667, 0.3333, 0.4221], ["C", 0.8333, 0.6667, 0.4221], ["C", 0.8333, 0.1667, 0.4221], ["Si", 1.0, 0.5, 0.3805], ["Si", 0.1667, 0.8333, 0.3805], ["Si", 0.0, 0.0, 0.3805], ["Si", 0.1667, 0.3333, 0.3805], ["Si", 0.3333, 0.6667, 0.3805], ["Si", 0.3333, 0.1667, 0.3805], ["Si", 0.5, 0.5, 0.3805], ["Si", 0.6667, 0.8333, 0.3805], ["Si", 0.5, 1.0, 0.3805], ["Si", 0.6667, 0.3333, 0.3805], ["Si", 0.8333, 0.6667, 0.3805], ["Si", 0.8333, 0.1667, 0.3805], ["C", 0.1667, 0.6667, 0.3666], ["C", 0.3333, 0.0, 0.3666], ["C", 0.1667, 0.1667, 0.3666], ["C", 0.3333, 0.5, 0.3666], ["C", 0.5, 0.8333, 0.3666], ["C", 0.5, 0.3333, 0.3666], ["C", 0.6667, 0.6667, 0.3666], ["C", 0.8333, 0.0, 0.3666], ["C", 0.6667, 0.1667, 0.3666], ["C", 0.8333, 0.5, 0.3666], ["C", 0.0, 0.8333, 0.3666], ["C", 0.0, 0.3333, 0.3666], ["H", 0.1667, 0.6667, 0.3432], ["H", 0.3333, 0.0, 0.3432], ["H", 0.1667, 0.1667, 0.3432], ["H", 0.3333, 0.5, 0.3432], ["H", 0.5, 0.8333, 0.3432], ["H", 0.5, 0.3333, 0.3432], ["H", 0.6667, 0.6667, 0.3432], ["H", 0.8333, 0.0, 0.3432], ["H", 0.6667, 0.1667, 0.3432], ["H", 0.8333, 0.5, 0.3432], ["H", 0.0, 0.8333, 0.3432], ["H", 0.0, 0.3333, 0.3432], ["Si", 0.0027, 0.501, 0.0009], ["Si", 0.1672, 0.8356, 0.9998], ["Si", 0.001, 0.0003, 0.9997], ["Si", 0.168, 0.3348, 0.0006], ["Si", 0.3374, 0.6676, 0.0008], ["Si", 0.3325, 0.1676, 0.0001], ["Si", 0.5014, 0.5003, 0.9996], ["Si", 0.6673, 0.8336, 0.999], ["Si", 0.4978, 0.997, 0.0014], ["Si", 0.6663, 0.3344, 0.9984], ["Si", 0.8306, 0.6633, 0.999], ["Si", 0.8353, 0.1678, 0.9989], ["C", 0.1698, 0.6699, 0.0135], ["C", 0.3324, 0.0013, 0.0141], ["C", 0.1662, 0.1667, 0.014], ["C", 0.3355, 0.501, 0.0144], ["C", 0.5012, 0.8332, 0.0146], ["C", 0.5001, 0.3327, 0.0134], ["C", 0.6672, 0.6663, 0.0137], ["C", 0.8349, 0.0015, 0.0128], ["C", 0.6673, 0.1671, 0.0124], ["C", 0.8339, 0.4989, 0.0134], ["C", 0.9983, 0.8316, 0.013], ["C", 1.0, 0.333, 0.014], ["Si", 0.1674, 0.6676, 0.0552], ["Si", 0.3329, 0.0003, 0.0554], ["Si", 0.1666, 0.1667, 0.0553], ["Si", 0.3341, 0.5003, 0.0554], ["Si", 0.5002, 0.8329, 0.0555], ["Si", 0.5001, 0.3333, 0.055], ["Si", 0.6667, 0.6666, 0.0549], ["Si", 0.8336, 0.0003, 0.0547], ["Si", 0.6671, 0.1672, 0.0547], ["Si", 0.833, 0.4997, 0.0549], ["Si", 0.9993, 0.8327, 0.0549], ["Si", 0.9997, 0.3329, 0.0553], ["C", 0.1667, 0.5, 0.069], ["C", 0.3333, 0.8333, 0.069], ["C", 0.1667, 1.0, 0.069], ["C", 0.3333, 0.3333, 0.069], ["C", 0.5, 0.6667, 0.069], ["C", 0.5, 0.1667, 0.069], ["C", 0.6667, 0.5, 0.069], ["C", 0.8333, 0.8333, 0.069], ["C", 0.6667, 1.0, 0.069], ["C", 0.8333, 0.3333, 0.069], ["C", 0.0, 0.6667, 0.069], ["C", 0.0, 0.1667, 0.069], ["Si", 0.1667, 0.5, 0.1105], ["Si", 0.3333, 0.8333, 0.1105], ["Si", 0.1667, 1.0, 0.1105], ["Si", 0.3333, 0.3333, 0.1105], ["Si", 0.5, 0.6667, 0.1105], ["Si", 0.5, 0.1667, 0.1105], ["Si", 0.6667, 0.5, 0.1105], ["Si", 0.8333, 0.8333, 0.1105], ["Si", 0.6667, 1.0, 0.1105], ["Si", 0.8333, 0.3333, 0.1105], ["Si", 0.0, 0.6667, 0.1105], ["Si", 0.0, 0.1667, 0.1105], ["C", 0.1667, 0.6667, 0.1244], ["C", 0.3333, 0.0, 0.1244], ["C", 0.1667, 0.1667, 0.1244], ["C", 0.3333, 0.5, 0.1244], ["C", 0.5, 0.8333, 0.1244], ["C", 0.5, 0.3333, 0.1244], ["C", 0.6667, 0.6667, 0.1244], ["C", 0.8333, 0.0, 0.1244], ["C", 0.6667, 0.1667, 0.1244], ["C", 0.8333, 0.5, 0.1244], ["C", 0.0, 0.8333, 0.1244], ["C", 0.0, 0.3333, 0.1244], ["Si", 0.1667, 0.6667, 0.1658], ["Si", 0.3333, 0.0, 0.1658], ["Si", 0.1667, 0.1667, 0.1658], ["Si", 0.3333, 0.5, 0.1658], ["Si", 0.5, 0.8333, 0.1658], ["Si", 0.5, 0.3333, 0.1658], ["Si", 0.6667, 0.6667, 0.1658], ["Si", 0.8333, 0.0, 0.1658], ["Si", 0.6667, 0.1667, 0.1658], ["Si", 0.8333, 0.5, 0.1658], ["Si", 0.0, 0.8333, 0.1658], ["Si", 0.0, 0.3333, 0.1658], ["C", 1.0, 0.5, 0.1795], ["C", 0.1667, 0.8333, 0.1795], ["C", 0.0, 0.0, 0.1795], ["C", 0.1667, 0.3333, 0.1795], ["C", 0.3333, 0.6667, 0.1795], ["C", 0.3333, 0.1667, 0.1795], ["C", 0.5, 0.5, 0.1795], ["C", 0.6667, 0.8333, 0.1795], ["C", 0.5, 1.0, 0.1795], ["C", 0.6667, 0.3333, 0.1795], ["C", 0.8333, 0.6667, 0.1795], ["C", 0.8333, 0.1667, 0.1795], ["Si", 1.0, 0.5, 0.2211], ["Si", 0.1667, 0.8333, 0.2211], ["Si", 0.0, 0.0, 0.2211], ["Si", 0.1667, 0.3333, 0.2211], ["Si", 0.3333, 0.6667, 0.2211], ["Si", 0.3333, 0.1667, 0.2211], ["Si", 0.5, 0.5, 0.2211], ["Si", 0.6667, 0.8333, 0.2211], ["Si", 0.5, 1.0, 0.2211], ["Si", 0.6667, 0.3333, 0.2211], ["Si", 0.8333, 0.6667, 0.2211], ["Si", 0.8333, 0.1667, 0.2211], ["C", 0.1667, 0.6667, 0.2349], ["C", 0.3333, 0.0, 0.2349], ["C", 0.1667, 0.1667, 0.2349], ["C", 0.3333, 0.5, 0.2349], ["C", 0.5, 0.8333, 0.2349], ["C", 0.5, 0.3333, 0.2349], ["C", 0.6667, 0.6667, 0.2349], ["C", 0.8333, 0.0, 0.2349], ["C", 0.6667, 0.1667, 0.2349], ["C", 0.8333, 0.5, 0.2349], ["C", 0.0, 0.8333, 0.2349], ["C", 0.0, 0.3333, 0.2349], ["H", 0.1667, 0.6667, 0.2584], ["H", 0.3333, 0.0, 0.2584], ["H", 0.1667, 0.1667, 0.2584], ["H", 0.3333, 0.5, 0.2584], ["H", 0.5, 0.8333, 0.2584], ["H", 0.5, 0.3333, 0.2584], ["H", 0.6667, 0.6667, 0.2584], ["H", 0.8333, 0.0, 0.2584], ["H", 0.6667, 0.1667, 0.2584], ["H", 0.8333, 0.5, 0.2584], ["H", 0.0, 0.8333, 0.2584], ["H", 0.0, 0.3333, 0.2584], ["Ta", 0.887, 0.2481, 0.8445], ["O", 0.8076, 0.6434, 0.6365], ["O", 0.726, 0.274, 0.789], ["N", 0.9931, 0.0111, 0.6386], ["O", 0.7556, 0.5057, 0.826], ["Ta", 0.5157, 0.1682, 0.6642], ["O", 0.0312, 0.3554, 0.9171], ["O", 0.1696, 0.854, 0.9636], ["O", 0.9551, 0.5609, 0.7779], ["Ta", 0.9569, 0.1213, 0.6644], ["O", 0.6668, 0.3478, 0.9626], ["O", 0.1581, 0.6598, 0.9147], ["N", 0.5068, 0.9996, 0.7388], ["O", 0.6496, 0.1275, 0.9173], ["Ta", 0.3224, 0.8359, 0.6631], ["O", 0.3257, 0.4987, 0.9173], ["O", 0.5918, 0.8153, 0.8036], ["O", 0.1982, 0.1636, 0.9136], ["O", 0.3371, 0.1808, 0.7333], ["O", 0.9843, 0.4311, 0.8263], ["N", 0.7081, 0.0902, 0.8289], ["O", 0.1687, 0.1836, 0.6876], ["N", 0.6527, 0.3378, 0.6398], ["Ta", 0.5153, 0.7027, 0.6643], ["N", 0.3241, 0.9988, 0.6855], ["O", 0.8436, 0.1749, 0.9626], ["O", 0.0173, 0.0, 0.9636], ["O", 0.0062, 0.5036, 0.638], ["Ta", 0.381, 0.0464, 0.7601], ["Ta", 0.3294, 0.3448, 0.9395], ["Ta", 0.7665, 0.9404, 0.8242], ["Ta", 0.1459, 0.9823, 0.937], ["O", 0.4775, 0.9798, 0.9662], ["Ta", 0.2399, 0.5287, 0.7263], ["O", 0.4868, 0.1718, 0.8522], ["Ta", 0.9911, 0.0062, 0.8745], ["N", 0.4981, 0.4905, 0.9616], ["O", 0.1892, 0.3345, 0.637], ["Ta", 0.3096, 0.2878, 0.7766], ["N", 0.4457, 0.9693, 0.7942], ["Ta", 0.6903, 0.5022, 0.9344], ["N", 0.4816, 0.0067, 0.6388], ["Ta", 0.9405, 0.5869, 0.8195], ["O", 0.4799, 0.3295, 0.9091], ["O", 0.0391, 0.4789, 0.7276], ["Ta", 0.7889, 0.824, 0.7147], ["O", 0.0159, 0.3243, 0.6816], ["Ta", 0.4751, 0.9625, 0.9254], ["N", 0.4502, 0.2187, 0.7867], ["Ta", 0.5578, 0.1545, 0.8131], ["Ta", 0.3666, 0.1607, 0.884], ["O", 0.189, 0.0756, 0.8619], ["N", 0.1728, 0.917, 0.7482], ["O", 0.8324, 0.2048, 0.7395], ["N", 0.8304, 0.5174, 0.9073], ["Ta", 0.844, 0.3854, 0.7567], ["Ta", 0.6927, 0.515, 0.6665], ["O", 0.0252, 0.507, 0.9654], ["Ta", 0.0148, 0.9007, 0.7766], ["O", 0.3441, 0.1949, 0.6381], ["O", 0.1392, 0.1094, 0.7819], ["Ta", 0.1683, 0.5159, 0.9386], ["Ta", 0.5306, 0.6944, 0.9353], ["O", 0.7193, 0.4067, 0.7359], ["O", 0.3372, 0.6591, 0.9642], ["O", 0.8458, 0.1662, 0.6372], ["O", 0.8324, 0.8522, 0.8542], ["O", 0.3184, 0.1672, 0.9636], ["N", 0.3291, 0.0035, 0.9087], ["O", 0.2509, 0.381, 0.7445], ["O", 0.8475, 0.5171, 0.6862], ["N", 0.3473, 0.6786, 0.7516], ["O", 0.3285, 0.3994, 0.8059], ["N", 0.6622, 0.6628, 0.6885], ["O", 0.0349, 0.6773, 0.8574], ["O", 0.992, 0.8998, 0.701], ["O", 0.892, 0.0504, 0.9054], ["N", 0.8089, 0.9948, 0.6918], ["O", 0.1752, 0.819, 0.6367], ["O", 0.4979, 0.5086, 0.6385], ["Ta", 0.1913, 0.0201, 0.7104], ["O", 0.0197, 0.7986, 0.808], ["N", 0.3589, 0.6894, 0.6385], ["Ta", 0.0066, 0.6777, 0.8972], ["O", 0.6496, 0.6381, 0.9146], ["O", 0.8753, 0.9586, 0.792], ["N", 0.1834, 0.3498, 0.9634], ["O", 0.1918, 0.6542, 0.6878], ["Ta", 0.0089, 0.4912, 0.6795], ["Ta", 0.8506, 0.1863, 0.9207], ["O", 0.8375, 0.2661, 0.8816], ["O", 0.656, 0.8202, 0.6362], ["N", 0.6545, 0.8258, 0.9625], ["Ta", 0.6921, 0.0525, 0.7187], ["N", 0.0167, 0.8634, 0.9062], ["O", 0.818, 0.6438, 0.9632], ["O", 0.4869, 0.8321, 0.6865], ["N", 0.9718, 0.1292, 0.8455], ["N", 0.6676, 0.8736, 0.7406], ["Ta", 0.3201, 0.3357, 0.6666], ["O", 0.8665, 0.7842, 0.7497], ["Ta", 0.5088, 0.8455, 0.7676], ["O", 0.6502, 0.1625, 0.6891], ["O", 0.3484, 0.5095, 0.688], ["O", 0.4961, 0.3452, 0.6822], ["N", 0.4873, 0.8111, 0.9092]]}, "structure_after_r2scan": {"lattice_angstrom": [[9.228, 5.328, 0.0], [-9.228, 5.328, 0.0], [0.0, 0.0, 45.555]], "sites_fractional": [["Si", 0.0006, 0.4993, 0.6021], ["Si", 0.1654, 0.8301, 0.601], ["Si", 0.9991, 0.9989, 0.6025], ["Si", 0.1688, 0.3321, 0.6007], ["Si", 0.3352, 0.6679, 0.6015], ["Si", 0.3326, 0.1687, 0.6016], ["Si", 0.4998, 0.5007, 0.601], ["Si", 0.6663, 0.8332, 0.6006], ["Si", 0.4983, 0.9998, 0.6014], ["Si", 0.6659, 0.333, 0.6024], ["Si", 0.8307, 0.6634, 0.6012], ["Si", 0.8341, 0.164, 0.602], ["C", 0.1665, 0.6644, 0.5878], ["C", 0.3312, 0.0005, 0.588], ["C", 0.1664, 0.1654, 0.5875], ["C", 0.3339, 0.5003, 0.5878], ["C", 0.5004, 0.8347, 0.5874], ["C", 0.5001, 0.3343, 0.5879], ["C", 0.6659, 0.6658, 0.5875], ["C", 0.8327, 0.9985, 0.5876], ["C", 0.6675, 0.1667, 0.5888], ["C", 0.8338, 0.4983, 0.5882], ["C", 0.9986, 0.8309, 0.5887], ["C", 0.0011, 0.3328, 0.5887], ["Si", 0.1665, 0.6659, 0.5464], ["Si", 0.3327, 0.0003, 0.5464], ["Si", 0.1666, 0.1661, 0.5463], ["Si", 0.3335, 0.5001, 0.5462], ["Si", 0.5001, 0.8339, 0.5462], ["Si", 0.5, 0.3336, 0.5464], ["Si", 0.6664, 0.6663, 0.5461], ["Si", 0.8331, 0.9998, 0.5464], ["Si", 0.6669, 0.1665, 0.5468], ["Si", 0.8334, 0.4994, 0.5465], ["Si", 0.9996, 0.8329, 0.5467], ["Si", 0.0002, 0.3332, 0.5466], ["C", 0.1667, 0.5, 0.5326], ["C", 0.3333, 0.8333, 0.5326], ["C", 0.1667, 1.0, 0.5326], ["C", 0.3333, 0.3333, 0.5326], ["C", 0.5, 0.6667, 0.5326], ["C", 0.5, 0.1667, 0.5326], ["C", 0.6667, 0.5, 0.5326], ["C", 0.8333, 0.8333, 0.5326], ["C", 0.6667, 1.0, 0.5326], ["C", 0.8333, 0.3333, 0.5326], ["C", 0.0, 0.6667, 0.5326], ["C", 0.0, 0.1667, 0.5326], ["Si", 0.1667, 0.5, 0.491], ["Si", 0.3333, 0.8333, 0.491], ["Si", 0.1667, 1.0, 0.491], ["Si", 0.3333, 0.3333, 0.491], ["Si", 0.5, 0.6667, 0.491], ["Si", 0.5, 0.1667, 0.491], ["Si", 0.6667, 0.5, 0.491], ["Si", 0.8333, 0.8333, 0.491], ["Si", 0.6667, 1.0, 0.491], ["Si", 0.8333, 0.3333, 0.491], ["Si", 0.0, 0.6667, 0.491], ["Si", 0.0, 0.1667, 0.491], ["C", 0.1667, 0.6667, 0.4772], ["C", 0.3333, 0.0, 0.4772], ["C", 0.1667, 0.1667, 0.4772], ["C", 0.3333, 0.5, 0.4772], ["C", 0.5, 0.8333, 0.4772], ["C", 0.5, 0.3333, 0.4772], ["C", 0.6667, 0.6667, 0.4772], ["C", 0.8333, 0.0, 0.4772], ["C", 0.6667, 0.1667, 0.4772], ["C", 0.8333, 0.5, 0.4772], ["C", 0.0, 0.8333, 0.4772], ["C", 0.0, 0.3333, 0.4772], ["Si", 0.1667, 0.6667, 0.4357], ["Si", 0.3333, 0.0, 0.4357], ["Si", 0.1667, 0.1667, 0.4357], ["Si", 0.3333, 0.5, 0.4357], ["Si", 0.5, 0.8333, 0.4357], ["Si", 0.5, 0.3333, 0.4357], ["Si", 0.6667, 0.6667, 0.4357], ["Si", 0.8333, 0.0, 0.4357], ["Si", 0.6667, 0.1667, 0.4357], ["Si", 0.8333, 0.5, 0.4357], ["Si", 0.0, 0.8333, 0.4357], ["Si", 0.0, 0.3333, 0.4357], ["C", 1.0, 0.5, 0.4221], ["C", 0.1667, 0.8333, 0.4221], ["C", 0.0, 0.0, 0.4221], ["C", 0.1667, 0.3333, 0.4221], ["C", 0.3333, 0.6667, 0.4221], ["C", 0.3333, 0.1667, 0.4221], ["C", 0.5, 0.5, 0.4221], ["C", 0.6667, 0.8333, 0.4221], ["C", 0.5, 1.0, 0.4221], ["C", 0.6667, 0.3333, 0.4221], ["C", 0.8333, 0.6667, 0.4221], ["C", 0.8333, 0.1667, 0.4221], ["Si", 1.0, 0.5, 0.3805], ["Si", 0.1667, 0.8333, 0.3805], ["Si", 0.0, 0.0, 0.3805], ["Si", 0.1667, 0.3333, 0.3805], ["Si", 0.3333, 0.6667, 0.3805], ["Si", 0.3333, 0.1667, 0.3805], ["Si", 0.5, 0.5, 0.3805], ["Si", 0.6667, 0.8333, 0.3805], ["Si", 0.5, 1.0, 0.3805], ["Si", 0.6667, 0.3333, 0.3805], ["Si", 0.8333, 0.6667, 0.3805], ["Si", 0.8333, 0.1667, 0.3805], ["C", 0.1667, 0.6667, 0.3666], ["C", 0.3333, 0.0, 0.3666], ["C", 0.1667, 0.1667, 0.3666], ["C", 0.3333, 0.5, 0.3666], ["C", 0.5, 0.8333, 0.3666], ["C", 0.5, 0.3333, 0.3666], ["C", 0.6667, 0.6667, 0.3666], ["C", 0.8333, 0.0, 0.3666], ["C", 0.6667, 0.1667, 0.3666], ["C", 0.8333, 0.5, 0.3666], ["C", 0.0, 0.8333, 0.3666], ["C", 0.0, 0.3333, 0.3666], ["H", 0.1667, 0.6667, 0.3432], ["H", 0.3333, 0.0, 0.3432], ["H", 0.1667, 0.1667, 0.3432], ["H", 0.3333, 0.5, 0.3432], ["H", 0.5, 0.8333, 0.3432], ["H", 0.5, 0.3333, 0.3432], ["H", 0.6667, 0.6667, 0.3432], ["H", 0.8333, 0.0, 0.3432], ["H", 0.6667, 0.1667, 0.3432], ["H", 0.8333, 0.5, 0.3432], ["H", 0.0, 0.8333, 0.3432], ["H", 0.0, 0.3333, 0.3432], ["Si", 0.002, 0.5009, 0.0013], ["Si", 0.1664, 0.836, 0.0], ["Si", 0.0, 0.0003, 0.0001], ["Si", 0.167, 0.3347, 0.0005], ["Si", 0.3364, 0.6676, 0.0009], ["Si", 0.3318, 0.1678, 0.0003], ["Si", 0.5005, 0.5002, 0.9999], ["Si", 0.6665, 0.8328, 0.9994], ["Si", 0.4972, 0.9974, 0.0013], ["Si", 0.6659, 0.3345, 0.9986], ["Si", 0.8302, 0.6634, 0.9995], ["Si", 0.8343, 0.1674, 0.9981], ["C", 0.1691, 0.6701, 0.0135], ["C", 0.3321, 0.0015, 0.014], ["C", 0.1657, 0.1669, 0.0141], ["C", 0.3345, 0.5009, 0.0144], ["C", 0.5004, 0.8336, 0.0144], ["C", 0.4998, 0.3327, 0.0135], ["C", 0.6669, 0.6662, 0.0139], ["C", 0.834, 0.0016, 0.0127], ["C", 0.6669, 0.1671, 0.0121], ["C", 0.8336, 0.499, 0.0134], ["C", 0.9976, 0.8317, 0.0132], ["C", 0.9988, 0.3322, 0.0137], ["Si", 0.1674, 0.6678, 0.0552], ["Si", 0.3328, 0.0003, 0.0554], ["Si", 0.1664, 0.1668, 0.0553], ["Si", 0.3339, 0.5002, 0.0554], ["Si", 0.5, 0.8329, 0.0554], ["Si", 0.5, 0.3331, 0.055], ["Si", 0.6665, 0.6664, 0.055], ["Si", 0.8335, 0.0005, 0.0547], ["Si", 0.6672, 0.1671, 0.0545], ["Si", 0.8329, 0.4996, 0.055], ["Si", 0.9991, 0.8327, 0.0549], ["Si", 0.9993, 0.3324, 0.0551], ["C", 0.1667, 0.5, 0.069], ["C", 0.3333, 0.8333, 0.069], ["C", 0.1667, 1.0, 0.069], ["C", 0.3333, 0.3333, 0.069], ["C", 0.5, 0.6667, 0.069], ["C", 0.5, 0.1667, 0.069], ["C", 0.6667, 0.5, 0.069], ["C", 0.8333, 0.8333, 0.069], ["C", 0.6667, 1.0, 0.069], ["C", 0.8333, 0.3333, 0.069], ["C", 0.0, 0.6667, 0.069], ["C", 0.0, 0.1667, 0.069], ["Si", 0.1667, 0.5, 0.1105], ["Si", 0.3333, 0.8333, 0.1105], ["Si", 0.1667, 1.0, 0.1105], ["Si", 0.3333, 0.3333, 0.1105], ["Si", 0.5, 0.6667, 0.1105], ["Si", 0.5, 0.1667, 0.1105], ["Si", 0.6667, 0.5, 0.1105], ["Si", 0.8333, 0.8333, 0.1105], ["Si", 0.6667, 1.0, 0.1105], ["Si", 0.8333, 0.3333, 0.1105], ["Si", 0.0, 0.6667, 0.1105], ["Si", 0.0, 0.1667, 0.1105], ["C", 0.1667, 0.6667, 0.1244], ["C", 0.3333, 0.0, 0.1244], ["C", 0.1667, 0.1667, 0.1244], ["C", 0.3333, 0.5, 0.1244], ["C", 0.5, 0.8333, 0.1244], ["C", 0.5, 0.3333, 0.1244], ["C", 0.6667, 0.6667, 0.1244], ["C", 0.8333, 0.0, 0.1244], ["C", 0.6667, 0.1667, 0.1244], ["C", 0.8333, 0.5, 0.1244], ["C", 0.0, 0.8333, 0.1244], ["C", 0.0, 0.3333, 0.1244], ["Si", 0.1667, 0.6667, 0.1658], ["Si", 0.3333, 0.0, 0.1658], ["Si", 0.1667, 0.1667, 0.1658], ["Si", 0.3333, 0.5, 0.1658], ["Si", 0.5, 0.8333, 0.1658], ["Si", 0.5, 0.3333, 0.1658], ["Si", 0.6667, 0.6667, 0.1658], ["Si", 0.8333, 0.0, 0.1658], ["Si", 0.6667, 0.1667, 0.1658], ["Si", 0.8333, 0.5, 0.1658], ["Si", 0.0, 0.8333, 0.1658], ["Si", 0.0, 0.3333, 0.1658], ["C", 1.0, 0.5, 0.1795], ["C", 0.1667, 0.8333, 0.1795], ["C", 0.0, 0.0, 0.1795], ["C", 0.1667, 0.3333, 0.1795], ["C", 0.3333, 0.6667, 0.1795], ["C", 0.3333, 0.1667, 0.1795], ["C", 0.5, 0.5, 0.1795], ["C", 0.6667, 0.8333, 0.1795], ["C", 0.5, 1.0, 0.1795], ["C", 0.6667, 0.3333, 0.1795], ["C", 0.8333, 0.6667, 0.1795], ["C", 0.8333, 0.1667, 0.1795], ["Si", 1.0, 0.5, 0.2211], ["Si", 0.1667, 0.8333, 0.2211], ["Si", 0.0, 0.0, 0.2211], ["Si", 0.1667, 0.3333, 0.2211], ["Si", 0.3333, 0.6667, 0.2211], ["Si", 0.3333, 0.1667, 0.2211], ["Si", 0.5, 0.5, 0.2211], ["Si", 0.6667, 0.8333, 0.2211], ["Si", 0.5, 1.0, 0.2211], ["Si", 0.6667, 0.3333, 0.2211], ["Si", 0.8333, 0.6667, 0.2211], ["Si", 0.8333, 0.1667, 0.2211], ["C", 0.1667, 0.6667, 0.2349], ["C", 0.3333, 0.0, 0.2349], ["C", 0.1667, 0.1667, 0.2349], ["C", 0.3333, 0.5, 0.2349], ["C", 0.5, 0.8333, 0.2349], ["C", 0.5, 0.3333, 0.2349], ["C", 0.6667, 0.6667, 0.2349], ["C", 0.8333, 0.0, 0.2349], ["C", 0.6667, 0.1667, 0.2349], ["C", 0.8333, 0.5, 0.2349], ["C", 0.0, 0.8333, 0.2349], ["C", 0.0, 0.3333, 0.2349], ["H", 0.1667, 0.6667, 0.2584], ["H", 0.3333, 0.0, 0.2584], ["H", 0.1667, 0.1667, 0.2584], ["H", 0.3333, 0.5, 0.2584], ["H", 0.5, 0.8333, 0.2584], ["H", 0.5, 0.3333, 0.2584], ["H", 0.6667, 0.6667, 0.2584], ["H", 0.8333, 0.0, 0.2584], ["H", 0.6667, 0.1667, 0.2584], ["H", 0.8333, 0.5, 0.2584], ["H", 0.0, 0.8333, 0.2584], ["H", 0.0, 0.3333, 0.2584], ["Ta", 0.8708, 0.2351, 0.8397], ["O", 0.8088, 0.6411, 0.637], ["O", 0.7531, 0.2633, 0.7969], ["N", 0.9921, 0.0074, 0.6392], ["O", 0.7741, 0.4904, 0.8306], ["Ta", 0.5152, 0.1607, 0.6647], ["O", 0.023, 0.3614, 0.9157], ["O", 0.1672, 0.8553, 0.9637], ["O", 0.9673, 0.5487, 0.7799], ["Ta", 0.9562, 0.1166, 0.665], ["O", 0.6663, 0.3491, 0.9627], ["O", 0.161, 0.6657, 0.916], ["N", 0.5055, 0.99, 0.7404], ["O", 0.6488, 0.1382, 0.9166], ["Ta", 0.3183, 0.8301, 0.6634], ["O", 0.3244, 0.5004, 0.9173], ["O", 0.5857, 0.7925, 0.8022], ["O", 0.1987, 0.1649, 0.9135], ["O", 0.3326, 0.1703, 0.7348], ["O", 0.0087, 0.4305, 0.8291], ["N", 0.6827, 0.052, 0.829], ["O", 0.1691, 0.1824, 0.688], ["N", 0.6511, 0.3334, 0.6401], ["Ta", 0.5139, 0.6988, 0.6644], ["N", 0.3276, 0.9963, 0.6859], ["O", 0.8415, 0.1723, 0.9615], ["O", 0.0151, 0.0011, 0.9639], ["O", 0.0015, 0.5003, 0.6387], ["Ta", 0.3752, 0.0283, 0.7618], ["Ta", 0.3297, 0.3461, 0.9393], ["Ta", 0.7602, 0.9203, 0.824], ["Ta", 0.1437, 0.9842, 0.9376], ["O", 0.4773, 0.9825, 0.9659], ["Ta", 0.2344, 0.5076, 0.7269], ["O", 0.4774, 0.1559, 0.8519], ["Ta", 0.9841, 0.9981, 0.8746], ["N", 0.4963, 0.4898, 0.9618], ["O", 0.1868, 0.3306, 0.6371], ["Ta", 0.3175, 0.2747, 0.778], ["N", 0.4266, 0.944, 0.7955], ["Ta", 0.6931, 0.5046, 0.9348], ["N", 0.481, 0.0017, 0.6391], ["Ta", 0.9571, 0.5786, 0.822], ["O", 0.478, 0.3291, 0.9092], ["O", 0.0362, 0.4651, 0.729], ["Ta", 0.7868, 0.8167, 0.7148], ["O", 0.0164, 0.322, 0.6822], ["Ta", 0.4771, 0.9701, 0.9252], ["N", 0.4659, 0.2088, 0.7858], ["Ta", 0.5515, 0.1303, 0.8151], ["Ta", 0.3609, 0.1601, 0.8841], ["O", 0.1812, 0.0731, 0.862], ["N", 0.1666, 0.9012, 0.7471], ["O", 0.8307, 0.1886, 0.7424], ["N", 0.8356, 0.5196, 0.9082], ["Ta", 0.851, 0.3717, 0.7603], ["Ta", 0.6905, 0.5098, 0.6663], ["O", 0.0255, 0.5068, 0.9657], ["Ta", 0.0112, 0.8878, 0.7766], ["O", 0.3425, 0.1898, 0.6382], ["O", 0.1528, 0.0926, 0.7848], ["Ta", 0.1652, 0.5147, 0.9387], ["Ta", 0.529, 0.6952, 0.9355], ["O", 0.7181, 0.3886, 0.7423], ["O", 0.3367, 0.6587, 0.9641], ["O", 0.845, 0.1623, 0.6379], ["O", 0.8279, 0.8397, 0.8547], ["O", 0.317, 0.1689, 0.9637], ["N", 0.3251, 0.0046, 0.9086], ["O", 0.2488, 0.3671, 0.7475], ["O", 0.8375, 0.5054, 0.6882], ["N", 0.3443, 0.6633, 0.7509], ["O", 0.3397, 0.3811, 0.8083], ["N", 0.6585, 0.6561, 0.6886], ["O", 0.0501, 0.6856, 0.8582], ["O", 0.9917, 0.9029, 0.7018], ["O", 0.8918, 0.0517, 0.9051], ["N", 0.8063, 0.9902, 0.6924], ["O", 0.1738, 0.8169, 0.6369], ["O", 0.4969, 0.5054, 0.6388], ["Ta", 0.192, 0.0139, 0.7111], ["O", 0.017, 0.7851, 0.8072], ["N", 0.3547, 0.6832, 0.639], ["Ta", 0.011, 0.6816, 0.8976], ["O", 0.6488, 0.6384, 0.9151], ["O", 0.8749, 0.9493, 0.7914], ["N", 0.1813, 0.3493, 0.963], ["O", 0.182, 0.6528, 0.6882], ["Ta", 0.0031, 0.4863, 0.6801], ["Ta", 0.848, 0.1888, 0.9192], ["O", 0.8321, 0.2508, 0.8776], ["O", 0.6544, 0.8182, 0.6367], ["N", 0.6522, 0.8219, 0.9628], ["Ta", 0.6904, 0.0459, 0.7196], ["N", 0.0132, 0.8646, 0.9067], ["O", 0.8176, 0.6449, 0.9635], ["O", 0.4832, 0.8261, 0.6869], ["N", 0.9513, 0.113, 0.8442], ["N", 0.6627, 0.8624, 0.7402], ["Ta", 0.3193, 0.3305, 0.6662], ["O", 0.8619, 0.7706, 0.7492], ["Ta", 0.5035, 0.8287, 0.7677], ["O", 0.649, 0.1578, 0.6904], ["O", 0.3449, 0.5023, 0.6888], ["O", 0.4947, 0.3401, 0.6826], ["N", 0.4912, 0.8183, 0.9099]]}, "definitions": "The barrier for holes is the channel's valence edge less the insulator's, and that for electrons is the insulator's conduction edge less the channel's. By our own rule, the glass's valence edge passes over one filled level for every 20 anions, which in oxides usually puts it 0.2 to 0.7 eV under the highest, and with nitrogen can put it further. Its conduction edge passes over up to as many empty levels that are spread over fewer than ten atoms.", "run_times": ["r²SCAN and HSE06 on the channel's crystal (8 atoms): 8 s on 16 vCPUs (Intel Xeon).", "melt, quench and vibrations of the glass with PET-MAD, 6 runs (98 atoms): 1,614 to 2,679 s each on 4 vCPUs (AMD EPYC).", "r²SCAN relaxation of the glass in the DFT code, 6 runs (98 atoms): 198 to 735 s each on 16 vCPUs (AMD EPYC, Intel Xeon).", "levels of the glass in the DFT code, once with HSE06 and twice with dielectric-dependent PBE0, 6 runs (98 atoms): 195 to 745 s each on 16 vCPUs (AMD EPYC, Intel Xeon).", "melt and quench of the insulator on the channel with PET-MAD, 10 runs (274 atoms): 684 to 1,624 s each on 16 vCPUs (AMD EPYC, Intel Xeon).", "r²SCAN relaxation of the stack in the DFT code, 10 runs (370 atoms): 190 to 437 s each on 16 vCPUs (AMD EPYC, Intel Xeon)."]}